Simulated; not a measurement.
{"property": "core-level binding energies and their shifts (XPS)", "surface": "Ru(0001), with a quarter layer of O in hcp hollows (2×2)", "species": "SiHMe3 (trimethylsilane), adsorbed whole. 1 of its H is bonded to 1 Ru of the surface.", "structure_from": "r²SCAN+rVV10 in our DFT code relaxed it, after a search with a learned potential. It's the lowest structure found in which the adsorbate stays whole, but the search also met a lower product of a reaction. In that functional it lies at -1.37 eV from the clean slab and the free adsorbate.", "series": ["Core levels after adsorption of trimethylsilyl compounds, Me3SiX, on Ru(0001), with a quarter layer of O in hcp hollows (2×2), changing the group X", "Core levels after adsorption of the methylsilanes on Ru(0001), with a quarter layer of O in hcp hollows (2×2), changing the number of methyl groups", "Core levels after adsorption of SiHMe3 on metals with adsorbed O, changing the metal, with its usual cover of O", "Core levels after adsorption of SiHMe3 on the metals, nitrides and oxides that meet in selective deposition, changing the surface", "Core levels after adsorption of SiHMe3 on Ru(0001), changing how the surface is ended"], "slab": "The slab was cut from the bulk crystal, with 4 atomic layers. The lowest 2 are held at the bulk's places. Here its cell has 64 Ru, 4 O, Si, 10 H and 3 C in all, on 1.01 nm², which makes 0.99 of the added species per nm².", "definition": "A binding energy is the energy that takes one electron out of that atom's core shell, with the other electrons relaxed and the nuclei held, as in the main line of an X-ray photoelectron spectrum (XPS). It counts from the Fermi level. For a shift from a gas, the clean face's work function is added. A shift is this line less the other, so that a positive one is a higher binding energy. Its initial-state part is the change in the depth of the shell's Kohn–Sham level without a hole, and its final-state part is the rest, which is negative where the hole is better screened. Satellites, multiplets and vibrations are left out.", "method": "Plane-wave PAW DFT in VASP 6.6.1, in r²SCAN, RPBE and PBEsol, all on that one structure, with a cutoff of 450 eV, real-space projectors, Gaussian smearing of 0.15 eV, a shifted 3×3 mesh, and the Coulomb kernel cut off across the vacuum. The PAW files are Ru, O, Si_GW, H and C. Each energy is the difference of two self-consistent total energies, with and without the hole (ΔSCF). The hole is spherical and has no spin, and the rest of the core is frozen. The runs have no spin. The electron goes to the Fermi level. Our own classical correction, for a charge and its mirror image with the calculated dipole, takes out the repulsion of the hole's periodic images. Charges are Bader's, from critic2, and count the hole's own. They're only a rough guide to a shift, since a hole makes its atom's basin swell, and the border between two atoms of one element moves easily. So a species' gain of Bader electrons overstates what the hole draws from the slab, most of all where its atom is bonded to the surface. A bond here is a distance within about 0.4 Å of the sum of two covalent radii.", "scale": "The calculation gives only differences, so each functional is made to match one measured line of each element, which no shift depends on: Si 2p3/2 at 107.1 eV in SiH4 gas (our estimate from the 107.3 eV that Ozaki et al., 2016 give for Si 2p, which we take for the doublet's centre); C 1s at 290.84 eV in CH4 gas (as given by Wang and Chong, 2025); Ru 3d5/2 at 280 eV from the Fermi level in ruthenium (as given by the X-Ray Data Booklet).", "known_errors": "Our lab check was on faces of metals, clean and with atoms or small molecules. r²SCAN missed 19 measured shifts of the substrate's own top atoms by 0.07 eV on average, or 20% of their mean size (RPBE by 0.06 eV and PBEsol by 0.06 eV), and by 0.1 at most, and had the right sign in 15 of the 15 of 0.2 eV or more. It missed 34 binding energies by 0.20 eV on average, or 0.05% (RPBE by 0.26 eV and PBEsol by 0.27 eV), and by 0.7 at most. In a change of those from one species or surface to another it missed by 0.29 eV, or 23% of the changes' mean size. That met our own marks. It had no case like this one, with such a species on this sort of substrate, so these values' errors may be larger. On the molecules by which we chose the PAW files, r²SCAN's shifts differed on average from those of all-electron PySCF, whose whole core relaxes, by 0.18 eV for Si (7%; 6 molecules; 0.11 eV in the final-state part alone), 0.05 eV for C (1%; 10 molecules; 0.03 eV in the final-state part alone) and 0.34 eV for Ru (5%; 3 molecules; 0.07 eV in the final-state part alone). In tests on Al, Cu or Ru, a line moved by 0.02 eV on average and 0.07 at most with the holes twice as far apart, at the same coverage (6 holes, in PBEsol); by 0.01 eV on average and 0.02 at most with a finer k-mesh (6 holes, in PBEsol); by 0.04 eV on average and 0.14 at most with a cutoff of 600 eV and exact projectors (6 holes, in r²SCAN). At the top of a tall species the holes' distance moved one by 0.11 eV. No thicker slab of a metal was tested. No shift of a surface species from a free molecule was checked against measurements, and such a one also has the error of the face's vacuum level. The lines are for this coverage, and include the field of the species in the other cells. In three PBEsol tests outside metals, a quarter of the coverage moved a line by 0.14 to 0.37 eV, or 14 to 27% of the species' change to the vacuum level. A line also depends on its structure: bonds 0.02 Å shorter moved one molecule's Hf 4f by 0.22 eV.", "substrate": {"about": "Its own lines are of a hole in a supercell of 96 atoms of the bulk crystal, at the slab's calculated lattice. The scales' crystals have lattices of their own, so even a pure metal's line can differ a little from the one that sets its scale.", "binding_energy_eV": {"Ru 3d5/2": {"r²SCAN": 279.99, "RPBE": 280.0, "PBEsol": 279.99}}, "clean_face's_work_function_eV": {"r²SCAN": 5.21, "RPBE": 5.02, "PBEsol": 5.3}, "work_function_with_the_species_in_r²SCAN_eV": 4.25}, "lines": [{"line": "Si 2p3/2", "atom": "Si1", "which_is": "Si in SiHMe3, bonded to H and 3 C", "atoms_like_it_with_itself": 1, "bond_lengths_ang": {"H": [1.55], "C": [1.85, 1.86, 1.86]}, "height_over_the_clean_face's_outermost_heavy_atom_ang": 2.0, "binding_energy_eV": {"r²SCAN": 100.35, "RPBE": 100.34, "PBEsol": 100.28}, "shifts": [{"from": "free SiHMe3's Si bonded to H and 3 C", "eV": {"r²SCAN": -0.41, "RPBE": -0.56, "PBEsol": -0.41}, "initial-state_part_in_r²SCAN_eV": 1.83, "final-state_part_in_r²SCAN_eV": -2.24}], "in_r²SCAN": {"bader_charge_without_and_with_the_hole_e": [2.74, 1.74], "species'_gain_of_bader_electrons_with_the_hole": 0.44, "correction_for_the_hole's_images_already_included_eV": -0.09}}, {"line": "C 1s", "atom": "C2", "which_is": "C in SiHMe3, bonded to 3 H and Si", "atoms_like_it_with_itself": 3, "bond_lengths_ang": {"H": [1.09, 1.09, 1.09], "Si": [1.85]}, "height_over_the_clean_face's_outermost_heavy_atom_ang": 2.5, "binding_energy_eV": {"r²SCAN": 284.13, "RPBE": 284.22, "PBEsol": 284.09}, "shifts": [{"from": "free SiHMe3's C bonded to 3 H and Si", "eV": {"r²SCAN": -0.58, "RPBE": -0.67, "PBEsol": -0.59}, "initial-state_part_in_r²SCAN_eV": 1.16, "final-state_part_in_r²SCAN_eV": -1.74}], "in_r²SCAN": {"bader_charge_without_and_with_the_hole_e": [-0.77, -1.44], "species'_gain_of_bader_electrons_with_the_hole": 0.28, "correction_for_the_hole's_images_already_included_eV": -0.19}}, {"line": "Ru 3d5/2", "atom": "Ru3", "which_is": "surface Ru bonded to H and 9 Ru", "atoms_like_it_with_itself": 1, "bond_lengths_ang": {"H": [1.74], "Ru": "2.57 to 2.71"}, "height_over_the_clean_face's_outermost_heavy_atom_ang": -1.2, "binding_energy_eV": {"r²SCAN": 279.62, "RPBE": 279.65, "PBEsol": 279.67}, "shifts": [{"from": "the substrate's own line", "eV": {"r²SCAN": -0.37, "RPBE": -0.35, "PBEsol": -0.33}, "initial-state_part_in_r²SCAN_eV": -0.37, "final-state_part_in_r²SCAN_eV": 0.0}], "in_r²SCAN": {"bader_charge_without_and_with_the_hole_e": [0.03, -0.27], "correction_for_the_hole's_images_already_included_eV": 0.0}}], "agreement_of_the_functionals": {"shifts_whose_sign_they_agree_on": 3, "shifts_whose_sign_they_disagree_on": 0, "their_mean_span": "0.09 eV, or 20% of the shifts' mean size"}, "clean_face's_top_atoms'_binding_energies_in_r²SCAN_eV": ["Ru bonded to O and 9 Ru, 1.1 Å deep: 280.10", "Ru bonded to 9 Ru, 1.2 Å deep: 279.49", "Ru bonded to 12 Ru, 3.2 Å deep: 280.20"], "structure": {"about": "In Å, with z along the outward normal. The atoms with lines are numbered, and the rest of the species and the slab's nearest atoms follow.", "cell_ang": [[10.788, 0.0, 0.0], [-5.394, 9.343, 0.0], [0.0, 0.0, 22.0]], "atoms": ["Si1 0.00 0.00 0.00", "C2 -1.57 0.89 0.41", "Ru3 0.02 0.01 -3.26", "H 0.20 0.08 -1.53", "C -0.03 -1.80 0.43", "H -0.90 -2.30 0.00", "H -0.07 -1.92 1.52", "H 0.87 -2.31 0.08", "H -2.44 0.39 -0.02", "H -1.55 1.92 0.04", "H -1.70 0.92 1.49", "C 1.52 0.88 0.59", "H 1.54 1.91 0.23", "H 1.55 0.90 1.69", "H 2.43 0.37 0.24", "Ru 0.03 -1.58 -5.28", "Ru -1.36 0.81 -5.29", "Ru 1.40 0.80 -5.28", "Ru -1.25 -2.38 -3.19", "Ru -2.68 0.10 -3.19", "Ru 1.30 -2.38 -3.19", "Ru -1.40 2.31 -3.19", "Ru 2.73 0.10 -3.19", "Ru 1.46 2.31 -3.19", "O -2.67 -1.55 -2.04", "O 0.03 3.12 -2.04", "O 2.73 -1.55 -2.04"]}, "run_times": ["the ground state of a slab in VASP, in PBEsol and then RPBE and then r²SCAN (82 atoms): 1,892 s on 16 vCPUs (AMD EPYC).", "a core hole of a slab in VASP, in PBEsol and then RPBE and then r²SCAN, 3 runs (82 atoms): 1,441 to 2,077 s each on 16 vCPUs (AMD EPYC, Intel Xeon)."]}